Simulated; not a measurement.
{"formula": "Pt2CuSn", "space_group": "P4/mmm", "property": "plasma frequency and Fermi velocity", "method": {"name": "r²SCAN", "program": "The DFT code and BoltzTraP2 26.3.1", "known_error": "In our tests on 28 metals, its plasma frequencies missed the measured ones by 13% in the median and were mostly too high, most of all in the magnets Fe and FeSn, at 1.7 and 2.6 times the measured."}, "notes": ["BoltzTraP2 interpolated the bands from 294 irreducible k-points. The sums over the Fermi surface are at 300 K, without spin–orbit coupling. The plasma frequency is Drude's, unscreened. All electrons are taken to have one mean free path λ, which isn't calculated. Correlations that make electrons heavier are left out."], "caution": "The crystal's structure or ground state is in some doubt; see the notes after the results.", "values": {"plasma_frequency_eV": 6.48, "rms_fermi_velocity_1e5_m_per_s": 9.44, "resistivity_times_mean_free_path_1e-16_ohm_m2": 11.4, "lowest_plasma_frequency_eV": 5.39, "highest_plasma_frequency_eV": 8.24, "resistivity_times_mean_free_path_along_best_axis_1e-16_ohm_m2": 7.11, "resistivity_times_mean_free_path_along_worst_axis_1e-16_ohm_m2": 16.4}, "structure": {"cell": {"a": 4.01, "c": 3.867}, "sites": [["Pt", "2e", 0, 0.5, 0.5], ["Cu", "1a", 0, 0, 0], ["Sn", "1c", 0.5, 0.5, 0]], "relaxed_in": "r²SCAN", "starting_structure": "a calculated one from the Alexandria database"}, "ground_state": {"method": "r²SCAN", "program": "dft", "energy_above_hull_meV_per_atom": 60, "magnetic_order": "none"}, "notes_on_the_results": {"notes": ["The plasma frequency is 5.39 eV in the ab plane and 8.24 along c, with a root mean square of 6.48. On their own k-mesh, these sums have 0.28 states per eV and atom at the Fermi level.", "The resistivity times λ is 16.4 × 10⁻¹⁶ Ω m² in the ab plane and 7.11 along c, with a harmonic mean of 11.4.", "The remaining notes are on the crystal's structure and ground state.", "Another structure of this formula, one from Alexandria in space group I4/mmm, lies 17 meV per atom below the crystal."]}, "run_times": {"this_property": ["r²SCAN single point with band energies, 3 runs (4 atoms, 686 k-points): from 6 s (bands at 120 k-points) to 10 s (bands at 294 k-points) on 4 vCPUs, summing to 25 s.", "BoltzTraP2, band interpolation and Boltzmann transport, 2 runs (4 atoms, 3 bands): 5 s (294 irreducible k-points) and 6 s (120 irreducible k-points) on 4 vCPUs (AMD EPYC).", "Together these used 2.4 vCPU-minutes."]}}